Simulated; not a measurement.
{"formula": "ScNi7", "space_group": "Fm-3m", "property": "electric field gradients and quadrupole couplings", "method": {"name": "r²SCAN", "program": "our DFT code", "known_error": "In our tests on 74 crystals, none a known magnet or with a U, 83 quadrupole couplings lay typically 10% from the measured ones, but small ones can be far off, and in four salts with nearly degenerate d orbitals Fe's Mössbauer splittings were mostly 1.6 to 3 times too large."}, "notes": ["The gradients are for atoms at rest. Vzz is the tensor's principal value of largest size. A coupling is the size of eQVzz/h, for the isotope's tabulated quadrupole moment Q (Stone, IAEA, INDC(NDS)-0833, 2021). A site's number counts its element's sites in the structure's order.", "The gradients are those of the magnetic state, whose order, uneven filling of the orbitals or slight distortion can give a site a gradient or an asymmetry that the structure's symmetry forbids. Where it makes a site's atoms differ, the largest is given. An NQR line leaves out the hyperfine field of that order, which would split it.", "The remaining notes are on the crystal's structure and ground state.", "r²SCAN can give a metal moments that are too large, or that the real one lacks, and can choose the wrong order."], "caution": "Some of these results are doubtful; see the notes after them.", "structure": {"cell": {"a": 7.147}, "sites": [["Sc", "4a", 0, 0, 0], ["Ni", "4b", 0.5, 0.5, 0.5], ["Ni", "24d", 0, 0.25, 0.25]], "relaxed_in": "r²SCAN", "starting_structure": "a calculated one from the Alexandria database"}, "values": {"sites": {"Sc": {"Vzz_1e21_V_per_m2": 0.0}, "Ni1": {"Vzz_1e21_V_per_m2": 0.0}, "Ni2": {"Vzz_1e21_V_per_m2": 2.63, "asymmetry": 0.46, "Vzz_axis": "along ⟨110⟩ (towards a neighbouring Sc)", "isotope": "61Ni", "quadrupole_coupling_size_MHz": 10.3, "highest_NQR_line_MHz": 5.33}}}, "ground_state": {"method": "r²SCAN", "program": "our DFT code", "energy_above_hull_meV_per_atom": 100, "magnetic_order": "ferromagnetic"}, "notes_on_the_results": {"notes": ["By Löwdin's projections, Ni2's d orbitals hold 8.85 electrons, and dxy + dx²−y² − (dxz + dyz)/2 − dz² is −0.07, with z along the axis of Vzz. These counts move charge from anions to cations, so they compare only between sites with like neighbours, and to about 0.03 electron. A positive imbalance makes Vzz more positive, but uneven p orbitals, which aren't counted, often outweigh it.", "The gradient at Ni2 is less sure than the known error says. In our repeats of gradients over 0.3 × 10²¹ V/m² that passed our other checks, our DFT code's and VASP's sizes differed by over a quarter at 17 of 48 sites of Ni and 12 of 44 of Ir, against 4% of all others."]}, "run_times": {"this_property": ["Our DFT code, r²SCAN single point with electric field gradients (8 atoms, 16×16×16 k-mesh, spin-polarised): 33 s on 16 vCPUs (AMD EPYC).", "Our DFT code, r²SCAN single point with electric field gradients (8 atoms, 13×13×13 k-mesh, spin-polarised): 46 s on 4 vCPUs (AMD EPYC).", "Our DFT code, r²SCAN single point (8 atoms, 1,024 k-points, spin-polarised): 29 s on 4 vCPUs (AMD EPYC).", "Together these used 14 vCPU-minutes."]}}